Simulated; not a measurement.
{"formula": "CsBiCuTe3", "space_group": "P2_1/m", "property": "electric field gradients and quadrupole couplings", "method": {"name": "r²SCAN+rVV10", "program": "dft", "known_error": "In our tests on 74 crystals, 83 quadrupole couplings of various elements lay typically 10% from the measured ones, and within 25% four times in five, though small ones can be far off."}, "notes": ["The gradients are for atoms at rest. Vzz is the tensor's principal value of largest size. A coupling is the size of eQVzz/h, for the isotope's tabulated quadrupole moment Q (Stone, IAEA, INDC(NDS)-0833, 2021, and for Bi arXiv:2503.19488). A site's number counts its element's sites in the structure's order. The gradients are calculated with harder PAW data than usual, which can change the gradients at elements other than Bi by about a tenth.", "Spin–orbit coupling is left out, which can move the gradients at and beside Bi and Te. In our tests it moved some heavy elements' by next to nothing, and Bi's in Bi₂Se₃ by over half."], "caution": "Some of these results are doubtful; see the notes after them.", "structure": {"cell": {"a": 10.432, "b": 4.316, "c": 10.66, "beta": 113.71}, "sites": [["Cs", "2e", 0.2374, 0.25, 0.2142], ["Bi", "2e", 0.138, 0.25, 0.6745], ["Cu", "2e", 0.5743, 0.25, 0.0705], ["Te", "2e", 0.4683, 0.25, 0.8088], ["Te", "2e", 0.8197, 0.25, 0.5174], ["Te", "2e", 0.8402, 0.25, 0.1095]], "relaxed_in": "r²SCAN+rVV10", "starting_structure": "a calculated one from the Alexandria database"}, "values": {"sites": {"Cs": {"Vzz_1e21_V_per_m2": -5.84, "asymmetry": 0.83, "isotope": "133Cs", "quadrupole_coupling_size_MHz": 0.484, "highest_NQR_line_MHz": 0.096}, "Bi": {"Vzz_1e21_V_per_m2": 4.24, "asymmetry": 0.3, "Vzz_axis": "along c", "isotope": "209Bi", "quadrupole_coupling_size_MHz": 43.2, "highest_NQR_line_MHz": 7.15}, "Cu": {"Vzz_1e21_V_per_m2": 4.18, "asymmetry": 0.46, "isotope": "63Cu", "quadrupole_coupling_size_MHz": 22.2, "highest_NQR_line_MHz": 11.5}, "Te1": {"Vzz_1e21_V_per_m2": -30.1, "asymmetry": 0.39}, "Te2": {"Vzz_1e21_V_per_m2": 14.7, "asymmetry": 0.19}, "Te3": {"Vzz_1e21_V_per_m2": -11.9, "asymmetry": 0.71}}}, "ground_state": {"method": "r²SCAN+rVV10", "program": "dft", "energy_above_hull_meV_per_atom": 59, "magnetic_order": "none"}, "notes_on_the_results": {"notes": ["By Löwdin's projections, Bi's p orbital along the axis of Vzz holds 0.84 electrons, and the two across it 0.86 each on average. These counts move charge from anions to cations, so they compare only between sites with like neighbours, and to about 0.03 electron. In our tests an imbalance of under 0.2 electron followed the gradient poorly.", "At Cs, Cu, Te1, Te2 and Te3, a coarser mesh of k-points may change the gradient by up to a quarter, or by 0.04 × 10²¹ V/m² where it is small.", "Where the asymmetry is near 1, Vzz's sign and axis say little."]}, "run_times": {"this_property": ["r²SCAN+rVV10 single point with electric field gradients, 2 runs (12 atoms, 800 eV cutoff): 2.3 min (192 k-points) and 2.9 min (432 k-points) on 16 vCPUs (Intel Xeon).", "r²SCAN+rVV10 single point (12 atoms, 192 k-points): 39 s on 16 vCPUs (Intel Xeon).", "Together these used 94 vCPU-minutes."]}}